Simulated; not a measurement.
{"formula": "LiPdGaF6", "space_group": "P-31c", "property": "magnetic ground state among collinear orders", "method": {"name": "r²SCAN", "program": "dft", "known_error": "On insulators without a U in our tests, it told rightly whether a magnet has a net moment or is an antiferromagnet in 124 of 135, missed measured ordered moments by 0.4 μB on average, and gave an order to 9 of 22 that really have none. Its competing phases and elements may have used one too. Put on one zero, their energies agreed within 0.13 meV per atom in nine of ten, but about one magnetic run in fifty ended in another state."}, "notes": ["The moments are spins alone, and a site's is that within a sphere whose radius is about 0.4 of its atom's shortest bond."], "caution": "Some of these results are doubtful; see the notes after them.", "values": {"magnetic_order": "antiferromagnetic", "kind_of_order_is_decided_in_this_method": true, "net_moment_μB_per_formula_unit": 0.0, "site_moments_μB": {"Pd": [1.47, -1.47], "F": [0.06, -0.06]}, "list_of_orders": [{"order": "the ground state's order (spins opposed in all of the Pd–Pd pairs at 4.61 Å and none at 5.06 Å)", "energy_meV_per_magnetic_atom": -8.5}, {"order": "spins opposed in none of the Pd–Pd pairs at 4.61 Å and 2/3 at 5.06 Å", "energy_meV_per_magnetic_atom": -5.6}, {"order": "spins opposed in half of the Pd–Pd pairs at 4.61 Å and none at 5.06 Å", "energy_meV_per_magnetic_atom": -4.3}, {"order": "spins opposed in half of the Pd–Pd pairs at 4.61 Å and 2/3 at 5.06 Å", "energy_meV_per_magnetic_atom": -4.2}, {"order": "parallel spins", "energy_meV_per_magnetic_atom": 0}]}, "structure": {"cell": {"a": 5.056, "c": 9.228}, "sites": [["Li", "2c", "1/3", "2/3", 0.25], ["Pd", "2b", 0, 0, 0], ["Ga", "2d", "2/3", "1/3", 0.25], ["F", "12i", 0.0149, 0.3622, 0.6364]], "relaxed_in": "r²SCAN", "starting_structure": "a calculated one from the Materials Project"}, "ground_state": {"method": "r²SCAN", "program": "dft", "energy_above_hull_meV_per_atom": 0}, "notes_on_the_results": {"notes": ["By their coarse meshes of k-points, the list's energies can be several meV off.", "Spins are opposed in all of the Pd–Pd pairs at 4.61 Å and in none at 5.06 Å. The spins form alternating (001) layers, 4.6 Å apart.", "This is the lowest state found from eight collinear starts. The list's distances and energies, per Pd, are from rougher runs with fewer k-points, on the structure relaxed from parallel spins. With the full k-points, and relaxed only where that promised a gain, this state lies 8.5 meV per Pd below parallel spins. Relaxing this order promised next to no gain, so its structure is the one to which the parallel start relaxed. The list leaves out further states, from −2.8 up.", "Without a U, the gap in r²SCAN of a compound with moments on an open d shell can be several times too narrow."]}}